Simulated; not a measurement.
{"formula": "LaAgGa2", "space_group": "Pnma", "property": "relaxed structure and formation energy", "method": {"name": "r²SCAN", "program": "dft", "known_error": "On alloys and other crystals with few anions or none in our tests, it missed measured formation enthalpies by 0.05 eV per atom and volumes by 1.5% on average. Its competing phases and elements may have used any of our builds. Put on one zero, their energies agreed within 0.13 meV per atom in nine of ten, but about one magnetic run in fifty ended in another state."}, "notes": ["A learned potential took the relaxation's first steps, and DFT finished it. No distortion of lower symmetry was looked for, except any that an order of spins or orbitals brings, so the crystal may be unstable against one.", "The hull is built from a list of measured and predicted phases of these elements, in the same method. Most of those were relaxed by a learned potential and then loosely by DFT, which in a few left the potential's cell as it was.", "In our tests the cohesive energies of 22 transition metals missed by 0.4 eV per atom on average, and a compound carries its elements' errors in proportion.", "The states at the Fermi level are averaged over about 0.1 eV.", "A label such as Ga1 counts that element's sites, in the structure's order.", "The formation energy is relative to double hcp La, fcc Ag and α-Ga.", "Our list of phases has no other structure of this formula, so none was compared."], "values": {"formation_energy_eV_per_atom": -0.577, "energy_above_hull_meV_per_atom": 38, "cohesive_energy_eV_per_atom": 3.7, "band_gap_eV": 0.0, "states_at_fermi_level_per_eV_per_atom": 0.1, "unenhanced_sommerfeld_coefficient_mJ_per_K2_per_mol_of_atoms": 0.23, "density_g_per_cm3": 7.58, "volume_Å3_per_atom": 21.14, "magnetic_order": "none", "dimensions_of_bonding": 3, "is_polar": false, "nearest_neighbours_Å": {"Ga–Ga": 2.68, "Ag–Ga": 2.76, "La–Ga": 3.11}, "neighbours": {"La": "9 Ga at 3.11 to 3.43 Å, 5 Ag (1 at 3.32, 2 at 3.33 and 2 at 3.56 Å) and 2 La at 3.97 Å", "Ag": "5 Ga at 2.76 to 3.00 Å, 2 Ag at 3.09 Å and 5 La (1 at 3.32, 2 at 3.33 and 2 at 3.56 Å) [distorted cuboctahedron]", "Ga1": "3 Ga (2 at 2.68 and 1 at 2.85 Å), 2 Ag at 2.77 and 2.78 Å and 5 La (2 at 3.11, 2 at 3.30 and 1 at 3.43 Å)", "Ga2": "3 Ga (2 at 2.68 and 1 at 2.85 Å), 3 Ag (1 at 2.76 and 2 at 3.00 Å) and 4 La (2 at 3.12, 1 at 3.14 and 1 at 3.27 Å)"}, "lowest_mixture_of_other_formulas": [{"formula": "LaGa2", "space_group": "P6/mmm", "share_of_atoms": 0.75, "formation_energy_eV_per_atom": -0.819, "structure_is_from": "the Materials Project"}, {"formula": "Ag", "share_of_atoms": 0.25}], "energy_above_that_mixture_meV_per_atom": 38}, "structure": {"cell": {"a": 7.155, "b": 4.526, "c": 10.446}, "sites": [["La", "4c", 0.2105, 0.25, 0.1679], ["Ag", "4c", 0.4648, 0.25, 0.9024], ["Ga", "4c", 0.0856, 0.25, 0.8507], ["Ga", "4c", 0.2956, 0.25, 0.4624]], "relaxed_in": "r²SCAN", "before_relaxation": {"source": "a guess, made by putting other elements into another crystal's structure, and relaxing or resizing it with learned potentials", "space_group": "Pnma", "cell": {"a": 7.16, "b": 4.524, "c": 10.532}, "sites": [["La", "4c", 0.2069, 0.25, 0.1644], ["Ag", "4c", 0.4668, 0.25, 0.8987], ["Ga", "4c", 0.0901, 0.25, 0.8519], ["Ga", "4c", 0.2866, 0.25, 0.4617]]}}, "notes_on_the_results": {"notes": ["The relaxed crystal is itself among the listed phases, one built by analogy with a form of TbAgGa₂.", "No lower state came from starting with parallel spins.", "It has no gap, as the valence and conduction bands overlap, by at least 0.37 eV."]}, "run_times": {"relaxation_and_ground_state": ["The learned potential PET-MAD, first guess at the structure, which DFT may not use (16 atoms): 10 s on 4 vCPUs (AMD EPYC).", "r²SCAN single point, 2 runs (16 atoms): 12 s (108 k-points, light settings) and 17 s (36 k-points, spin-polarised) on 4 vCPUs (AMD EPYC).", "r²SCAN single point, 3 runs (16 atoms): from 11 s (108 k-points, spin-polarised, light settings) to 14 s (288 k-points) on 16 vCPUs, summing to 37 s.", "r²SCAN relaxation (16 atoms, 120 k-points, 5 steps): 25 s on 16 vCPUs (AMD EPYC).", "r²SCAN single point with band energies, 3 runs (16 atoms, 144 k-points): from 18 s (bands at 21 k-points) to 37 s (bands at 396 k-points) on 16 vCPUs (AMD EPYC), summing to 80 s.", "Together these used 40 vCPU-minutes."]}}